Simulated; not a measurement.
{"formula": "Ba2ErCu3O6", "space_group": "P4/mmm", "property": "band gap and magnetic moments under pressure", "method": {"name": "r²SCAN, from cells of slightly less and more volume with the shape and atoms relaxed, at 0 K", "program": "our DFT code", "known_error": "In our tests of r²SCAN on nine mostly stiff crystals without moments, the gap's dE/d ln V was on average 1.0 eV from the measured one and its dE/dP 7 meV per GPa, though a soft crystal's error per GPa can be many times that, and those tests say nothing of a magnet's slopes; none of those tests used our PAW files with 4f in the core."}, "notes": ["With 4f held in the core, the band edges are those of the other electrons, and the real crystal may have a 4f level between them.", "The remaining notes are on the crystal's structure and ground state.", "Er is calculated as trivalent, with its 4f electrons held in the core, so their moment and levels are left out. Its PAW file is pslibrary's, regenerated with an added f projector that was set by agreement with VASP.", "r²SCAN can choose the wrong magnetic order, or give one to a crystal that really has none."], "caution": "The crystal's structure or ground state is in some doubt; see the notes after the results.", "structure": {"cell": {"a": 3.832, "c": 11.886}, "sites": [["Ba", "2g", 0, 0, 0.3052], ["Er", "1a", 0, 0, 0], ["Cu", "1d", 0.5, 0.5, 0.5], ["Cu", "2h", 0.5, 0.5, 0.1324], ["O", "2h", 0.5, 0.5, 0.3488], ["O", "4i", 0, 0.5, 0.1182]], "relaxed_in": "r²SCAN", "starting_structure": "a calculated one from the Open Quantum Materials Database"}, "values": {"gap_slope_with_pressure_meV_per_GPa": 53.3, "gap_slope_with_log_volume_eV": -5.13, "least_direct_gap_slope_with_log_volume_eV": -6.53, "log_moment_slope_with_log_volume": 0.01, "hydrostatic_bulk_modulus_GPa": 96.3}, "ground_state": {"method": "r²SCAN", "program": "our DFT code", "energy_above_hull_meV_per_atom": 0, "band_gap_eV": 0.19, "magnetic_order_without_4f_moments": "antiferromagnetic"}, "notes_on_the_results": {"notes": ["With 1% less and more volume (steps of 0.01 in ln V), and the shape and atoms relaxed, in the same magnetic order, the pressure changes by +0.99 and −0.94 GPa, which is a bulk modulus of 96.3 GPa. Each 1% of volume changes a by 0.17% and c by 0.66%.", "The r²SCAN gap changes by +51 meV when squeezed and by −51 meV when stretched, so dE/d ln V is −5.13 eV and dE/dP is 53.3 meV per GPa.", "The least direct gap changes by +65 meV when squeezed and by −65 meV when stretched, so its dE/d ln V is −6.53 eV and its dE/dP is 67.8 meV per GPa.", "The integral of the spin density's size, which is 0.11 μB per atom, changes by −0.04% when squeezed and by −0.03% when stretched, so d ln m/d ln V is 0.01.", "The remaining notes are on the crystal's structure and ground state.", "Without a U, the gap in r²SCAN of a compound with moments on an open d shell can be several times too narrow."]}, "run_times": {"this_property": ["Our DFT code, r²SCAN relaxation in a fixed cell, 5 runs (24 atoms, 100 k-points, spin-polarised): from 26 s (2 steps) to 41 s (5 steps) on 16 vCPUs (AMD EPYC), summing to 2.7 min.", "Our DFT code, r²SCAN single point with band energies, 3 runs (24 atoms, 100 k-points, spin-polarised): from 32 s (bands at 59 k-points) to 42 s (bands at 56 k-points) on 16 vCPUs (AMD EPYC), summing to 1.8 min.", "Together these used 71 vCPU-minutes."]}}